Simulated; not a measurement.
{"formula": "Tl2POF5", "space_group": "I4mm", "property": "refractive index and optical absorption", "method": {"name": "r²SCAN+rVV10 by independent particles, moved to HSE06's gap, without excitons, local fields, phonons or spin–orbit coupling", "program": "dft", "known_error": "In our tests on 54 crystals with direct gaps over 1.2 eV, it missed the refractive index measured below the gap by 3% on average, while Abbe numbers were about a quarter too high, and absorption near the edge was often only half the measured."}, "notes": ["If p, d or f levels of Tl form a band edge, spin–orbit coupling mixes them, which can shrink the spread between polarisations.", "The onsets share the error of HSE06's gap. In our tests on ten halides of Tl or Pb, HSE06 without spin–orbit coupling missed the measured gap by 0.3 eV on average, either way.", "In our tests on five halides of Tl or Pb, HSE06's gap with the coupling was 0.4 to 1.0 eV narrower than the measured one.", "Coordinates of k are in the reciprocal axes of the conventional cell.", "The remaining notes are on the crystal's structure and ground state.", "The gap of a halide in r²SCAN+rVV10 is typically 25 to 35% too narrow, by our tests.", "With spin–orbit coupling a gap in r²SCAN+rVV10 is usually too narrow, so it needn't be nearer the real one than the gap without."], "caution": "Some of these results are doubtful; see the notes after them.", "values": {"refractive_index_at_long_wavelengths": 1.73, "electronic_permittivity": 2.98, "refractive_index_at_589_nm": 1.76, "refractive_index_at_589_nm_by_polarisation": {"across c": 1.77, "along c": 1.72}, "birefringence_at_long_wavelengths": 0.046, "birefringence_at_589_nm": 0.055, "abbe_number": 35, "onset_of_direct_absorption_at_1_per_μm_eV": 4.63, "onset_above_band_gap_eV": 0.01, "onset_of_direct_absorption_at_10_per_μm_eV": 5.76, "direct_absorption_at_589_nm_per_μm": 0, "efficiency_of_an_ideal_solar_cell_0.5_μm_thick_by_direct_absorption_percent": 0.0}, "structure": {"cell": {"a": 5.599, "c": 9.242}, "sites": [["Tl", "4b", 0, 0.5, 0], ["P", "2a", 0, 0, 0.2342], ["O", "2a", 0, 0, 0.0677], ["F", "2a", 0, 0, 0.4223], ["F", "8c", 0.2091, 0.2091, 0.2542]], "relaxed_in": "r²SCAN+rVV10", "starting_structure": "a calculated one from the Alexandria database"}, "ground_state": {"method": "r²SCAN+rVV10", "program": "dft", "energy_above_hull_meV_per_atom": 77, "magnetic_order": "none"}, "notes_on_the_results": {"notes": ["Every transition is moved up by 0.87 eV, which makes the least direct gap 4.61 eV, as in HSE06. That is also its band gap.", "The transition across r²SCAN+rVV10's least direct gap, at the zone-boundary point k = (0.5, 0.5, 0), is allowed: its Kane energy 2|p|²/m is 1.36 eV, as a mean over polarisations (2.0 across c and 0.00 along c).", "Some polarisation reaches 1 per μm at 4.62 eV, and at 5.69 eV all of them do, a spread of 1.07 eV. By axis, it is first reached at 4.62 eV across c and 5.69 eV along c.", "Up to 12 eV, the mean ε₂, smoothed by 0.1 eV, has peaks of 3.4 at 8.2 eV and 3.9 at 9.5 eV.", "Spin–orbit coupling, which is left out, narrows the least direct gap by 0.21 eV, and may move the onsets by as much."]}, "run_times": {"this_property": ["HSE06 single point with band energies (9 atoms, 32 k-points, bands at 2 k-points): 10 s on 16 vCPUs (Intel Xeon).", "r²SCAN+rVV10 single point with independent-particle optics (9 atoms, 5×5×5 k-mesh, 67 bands, k·p interpolation between the k-points): 29 s on 4 vCPUs (Intel Xeon).", "r²SCAN+rVV10 single point with independent-particle optics (9 atoms, 5×5×5 k-mesh, 1 k-point for the optics, 18 empty bands): 25 s on 4 vCPUs (Intel Xeon).", "Together these used 6.3 vCPU-minutes."]}}